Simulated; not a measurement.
{"formula": "KAg2NpBr8", "space_group": "P-1", "property": "a calculation that gave no result", "of": {"calculation": "an absorption spectrum", "settings": {"gap": "HSE06", "wavelength": 589, "thickness": 500}}, "method": {"name": "an absorption spectrum, for the crystal as relaxed in r²SCAN+rVV10", "program": "dft"}, "notes": ["The remaining notes are on the crystal's structure and ground state.", "A partly filled 5f shell has several states in r²SCAN, and a calculation can end in one that is up to 0.1 eV per atom above the lowest, with another gap and another ranking of the magnetic orders.", "The ground state's moments on neptunium are the spins alone, without the orbital moments that spin–orbit coupling brings. The real moments on neptunium, and their order, may be quite different, or they may vanish.", "r²SCAN+rVV10 can choose the wrong magnetic order, or give one to a crystal that really has none."], "caution": "The crystal's structure or ground state is in some doubt; see the notes after the results.", "structure": {"cell": {"a": 6.631, "b": 6.732, "c": 10.181, "alpha": 120.84, "beta": 90.82, "gamma": 99.42}, "sites": [["K", "1a", 0, 0, 0], ["Ag", "2i", 0.4391, 0.2736, 0.7954], ["Np", "1b", 0, 0, 0.5], ["Br", "2i", 0.0884, 0.6466, 0.2195], ["Br", "2i", 0.1605, 0.8205, 0.6601], ["Br", "2i", 0.3807, 0.2702, 0.5366], ["Br", "2i", 0.5093, 0.254, 0.0391]], "relaxed_in": "r²SCAN+rVV10", "starting_structure": "a calculated one from the Alexandria database"}, "ground_state": {"method": "r²SCAN+rVV10", "program": "dft", "energy_above_hull_meV_per_atom": 42, "magnetic_order": "antiferromagnetic"}, "notes_on_the_results": {"notes": ["It was stopped before it finished.", "The remaining notes are on the crystal's structure and ground state.", "The crystal's relaxation moved far from the starting structure.", "In r²SCAN+rVV10, a gap as narrow as this crystal's is often half the real one, or less."]}, "run_times": {"this_calculation": ["r²SCAN+rVV10 single point with independent-particle optics, unfinished (24 atoms, 128 k-points, 156 empty bands, spin-polarised): 6.3 h on 16 vCPUs (Intel Xeon)."]}}